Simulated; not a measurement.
{"formula": "Sr3CrTi2O9", "space_group": "C2/m", "property": "magnetocrystalline anisotropy and orbital moments", "method": {"name": "r²SCAN with spin–orbit coupling, in the projected form, by second variation", "program": "dft", "known_error": "Our tests hardly cover such a crystal, and so don't give its error. r²SCAN has no unique form for spins that can tilt. On 60 random magnets with small cells, in the DFT code but with older PAW data and coarser k-meshes, the spin–orbit part in its multicollinear form, which we trust less, differed from the projected form's by a median of 21%, and had the other sign for 6. In the projected form, second variation came within 10% of self-consistent runs for 56 of the 58 of those that had both."}, "notes": ["Spin–orbit coupling is added to the collinear state by second variation. In r²SCAN the spin moments within atomic spheres are Cr ±1.59 μB. This calculation leaves out the U, so its moments and gap differ from the ground state's. Without spin–orbit coupling, and on a rough k-mesh, the gap is about 0.2 eV.", "The remaining notes are on the crystal's structure and ground state.", "r²SCAN+U can choose the wrong magnetic order, or give one to a crystal that really has none.", "With a U, an order of the d orbitals can distort a crystal far more than it really does."], "caution": "Some of these results are doubtful; see the notes after them.", "values": {"anisotropy_constant_MJ_per_m3": 0.0064, "anisotropy_energy_meV_per_magnetic_atom": 0.007, "hard_axis": "[1 0 −1]", "direction_is_clear_of_the_known_error": false, "orbital_moments_μB": {"spins along b": {"Cr": -0.041}, "spins along [102]": {"Cr": -0.041}}}, "structure": {"cell": {"a": 9.539, "b": 5.468, "c": 6.722, "beta": 90.55}, "sites": [["Sr", "2a", 0, 0, 0], ["Sr", "4i", 0.3333, 0, 0.665], ["Cr", "2c", 0, 0, 0.5], ["Ti", "4i", 0.3323, 0, 0.1692], ["O", "2b", 0, 0.5, 0], ["O", "4e", 0.25, 0.25, 0], ["O", "4i", 0.1693, 0, 0.3355], ["O", "8j", 0.0796, 0.2449, 0.6638]], "relaxed_in": "r²SCAN+U (U = 1 eV on Cr and 1.4 eV on Ti)", "starting_structure": "a calculated one from the Alexandria database"}, "ground_state": {"method": "r²SCAN+U", "program": "dft", "energy_above_hull_meV_per_atom": 10, "magnetic_order": "antiferromagnetic"}, "notes_on_the_results": {"notes": ["In the calculated order, spins are parallel out to 5.47 Å, and opposed in all of the Cr–Cr pairs at 5.50 Å and in all at 6.72 Å. The real crystal's pattern can be another.", "These values may be far off, even in sign, since it is an insulator whose Cr has 2 of one spin's d orbitals, and none of the other's, over 80% full.", "The easiest direction comes out as b. Spins along [102] cost 0.0070 meV per magnetic atom more, and along [1 0 −1], the hardest, 0.3295. The barrier between the first two is K = 0.0064 MJ/m³, to within about 0.0015 from the k-points and their smearing. K is less than semilocal functionals usually miss by in an insulator, so which direction is easier isn't settled.", "In meV per magnetic atom, the energy along [102] less that along b is made of +0.0037 from spin–orbit coupling in second variation and +0.0032 from the dipolar fields between the atoms (without a sample's shape). Half the change in each element's spin–orbit energy is Sr +0.0017, Cr +0.0016, Ti −0.0001, O +0.0003. That splits what two elements cause together equally between them, and would add up to the first part if second order were exact.", "Orbital moments are means over a site's atoms, projected on orthogonalised (Löwdin) atomic orbitals, in second variation, and positive where parallel to the atom's spin.", "The dipolar part is summed over the spin density of the run without spin–orbit coupling. It leaves out each atom's field on itself, taking an atom to be all the points that lie nearest to it.", "In its projected form, r²SCAN sees the spin density only along the direction that is being tested, so a tilt of the spins away from that direction has no exchange field.", "The finest k-mesh has 480 points, with a smearing of 0.05 eV. The directions are compared by their free energies at that smearing. The PAW data and the cutoff, of 594 eV, are the defaults of the DFT code.", "The anisotropy is for 0 K, and includes the dipolar energy. We haven't tested the orbital moments against measurements. The anisotropy belongs to the distorted crystal, and can be quite different in space group P-3m1, with which the relaxation began.", "The remaining notes are on the crystal's structure and ground state.", "The crystal's relaxation began in space group P-3m1 with 15 atoms in the primitive cell, and didn't keep that symmetry.", "In our tests on oxides of tetravalent or pentavalent Cr, so narrow a gap in r²SCAN with a U was typically a quarter of HSE06's. So it may be several times too narrow, though the only one that we could set against measurement was too wide."]}, "run_times": {"this_property": ["r²SCAN single point (30 atoms, 60 k-points, spin-polarised): 2.1 min on 8 vCPUs (Intel Xeon).", "NumPy and SciPy, dipolar sum over the spin density: 17 s on 8 vCPUs (Intel Xeon).", "r²SCAN single point with force-theorem magnetic anisotropy, continued from the converged state (30 atoms, 60 k-points, 480-point k-mesh for the non-self-consistent bands, spin-polarised): 12 min on 8 vCPUs (Intel Xeon).", "Together these used 2.0 vCPU-hours."]}}